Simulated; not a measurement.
{"formula": "Cs2AgBiBr6", "space_group": "Fm-3m", "property": "the optical frequencies, with the atoms that move in each", "method": {"name": "lattice dynamics at Γ, starting from the crystal as relaxed in optB86b-vdW", "program": "VASP 6.6.1", "run_in": "optB86b-vdW", "as_run": ["VASP calculated the vibrations at Γ from displacements in optB86b-vdW, for the relaxed crystal."], "in_general": "The harmonic frequencies at the zone centre of the primitive cell are calculated in the ground state's own method and magnetic order, for a metal or an insulator. They leave out the longitudinal shift, anharmonicity and the rest of the zone, so they can't show that a crystal is stable. Against 15 or more crystals' measurements, r²SCAN's and HSE06's highest frequency was typically 2 or 3% off, more if soft. Our DFT code gives the force constants, or VASP the forces on displaced atoms, from which our own scripts take them. The scripts impose the crystal's symmetry and the acoustic sum rule, and find the modes."}, "notes": ["VASP calculated the vibrations at Γ from displacements in optB86b-vdW, for the relaxed crystal."], "caution": "Some of these results are doubtful; see the notes after them.", "structure": {"cell": {"a": 11.269}, "sites": [["Cs", "8c", 0.25, 0.25, 0.25], ["Ag", "4a", 0, 0, 0], ["Bi", "4b", 0.5, 0.5, 0.5], ["Br", "24e", 0.2467, 0, 0]], "relaxed_in": "optB86b-vdW", "starting_structure": "a calculated one from the Materials Project"}, "values": {"lowest_optical_vibration_at_Γ_in_cm⁻¹": -19, "highest_vibration_at_Γ_without_the_longitudinal_shift_in_cm⁻¹": 175}, "notes_on_the_results": {"notes": ["Optical vibrations at Γ in cm⁻¹, each with the element that has the largest share of its kinetic energy: 19i (×3, 100% Br), 36 (×3, 99% Cs), 36 (×3, 66% Cs), 42 (×3, 100% Br), 51 (×3, 68% Br), 67 (×3, 99% Br), 101 (×3, 59% Ag), 135 (×2, 100% Br), 146 (×3, 73% Br), 175 (100% Br). In a polar crystal these are the transverse frequencies.", "The lowest frequency is too near zero to tell whether the crystal would distort, since for such a vibration a real one under 20 cm⁻¹ can't be told from an imaginary one.", "With an imaginary vibration, no element's frequency in step with its copies is given, nor the root mean square of all."], "on_the_method": {"caveats": ["The lowest frequency is too near zero to tell whether the crystal would distort, since for such a vibration a real one under 20 cm⁻¹ can't be told from an imaginary one."]}}, "run_times": {"this_calculation": ["VASP, optB86b-vdW forces in one displaced cell for Γ phonons, 6 runs (10 atoms, 4×4×4 k-mesh): 88 s to 3.1 min each on 16 vCPUs, summing to 13 min."]}}